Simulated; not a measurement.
{"formula": "TiSnO3", "space_group": "R-3", "property": "point defect", "of": {"defect": "In on Sn's site"}, "method": {"name": "HSE06 supercell at one k-point, with the atoms held where r²SCAN+rVV10 left them after a search in PBEsol, and corrected for its size", "program": "VASP 6.6.1, with our DFT code for the band gap and the permittivities, and pydefect 0.10.1 for the correction", "known_error": "Twenty donors' levels were 0.13 eV from measured ones on average, but the eight deeper than 0.1 eV were 0.3 off and the worst 1.2; it binds localised holes less deeply than our study in r²SCAN, by up to 2 eV in the widest gaps."}, "notes": ["Charges from +1 to −1 were calculated, in a supercell of 60 atoms whose images lie 10.1 Å apart. There, at one mean-value k-point, away from Γ, VASP relaxed eight defect structures with PBEsol, and then, with r²SCAN+rVV10, the best at each charge that the defect held. A relaxation stops, often at its first step in the second functional, once it is predicted to gain under 4 meV more in the first or 8 meV in the second, and that gain is counted. One that runs out of steps may have up to 50 meV left. The size correction (after Kumagai and Oba) uses a static permittivity of 10 to 30 by axis.", "VASP then ran HSE06 on four of the defect's structures and on the perfect cell, with the atoms held. Those are the states that were stable in r²SCAN or might become so, and the hybrid hasn't tested any other charge. The valence-band top is the perfect cell's highest level, moved by r²SCAN's step from its k-point to the true top, and the gap of 1.9 eV is HSE06's by our DFT code. These values leave out spin–orbit coupling, which hardly changes the ground state's gap.", "Only the nearest neighbours are listed, so longer bonds may be left out.", "The remaining notes are on the crystal's structure and ground state.", "The gap in r²SCAN+rVV10 is typically 20 to 30% too narrow, by our tests."], "values": {"host_band_gap_eV": 1.89, "stable_charges": [0, -1], "further_charges_may_be_stable": true, "transition_levels": [{"charges": "0/-1", "above_valence_band_eV": 0.27, "below_conduction_band_eV": 1.63}]}, "structure": {"cell": {"a": 5.061, "c": 20.541}, "sites": [["Ti", "6c", 0, 0, 0.1701], ["Sn", "6c", 0, 0, 0.393], ["O", "18f", 0.0012, 0.3554, 0.5519]], "relaxed_in": "r²SCAN+rVV10", "starting_structure": "a calculated one from the Materials Project"}, "ground_state": {"method": "r²SCAN+rVV10", "program": "our DFT code", "energy_above_hull_meV_per_atom": 27, "magnetic_order": "none"}, "notes_on_the_results": {"notes": ["As the Fermi level rises through the gap, the defect's charge goes from 0 to −1. (0/−1) lies 0.27 eV above the valence-band top and 1.63 eV below the conduction-band bottom. No positive state was found to be stable in the gap (but no starting structure put a second hole into the first one's distortion).", "Counting from the valence-band top, the study from r²SCAN+rVV10's energies, in the same gap, has (0/−1) at 0.24 eV. That study's energy at a charge of 0 isn't plain r²SCAN's, whose self-interaction tends to spread a carrier. The trapped hole's energy is taken from its orbital, as calculated in the same structure without that carrier.", "At a charge of −1, it has 3 O at 2.31 Å, where Sn had 3 O at 2.12 Å. At a charge of 0, with one unpaired electron and 39% of the atoms' spin on one In, it has 3 O at 2.18 Å, where Sn had 3 O at 2.12 Å."]}, "run_times": {"this_property": ["Our DFT code, r²SCAN single point, 2 runs (10 atoms): 6 s (81 k-points) and 10 s (256 k-points) on 4 vCPUs (AMD EPYC).", "Our DFT code, r²SCAN single point with band energies, 3 runs (10 atoms, 81 k-points): from 8 s (bands at 33 k-points) to 10 s (bands at 69 k-points) on 4 vCPUs (AMD EPYC), summing to 26 s.", "Our DFT code, HSE06 single point with band energies (10 atoms, 108 k-points, bands at 2 k-points): 52 s on 16 vCPUs (Intel Xeon).", "Our DFT code, r²SCAN single point with band energies (10 atoms, 196 k-points, bands at 4 k-points): 5 s on 4 vCPUs (AMD EPYC 9R45).", "Our DFT code, r²SCAN DFPT Γ-point phonons, permittivity and Born charges with their ground state (10 atoms, 108 k-points, further k-points of its own for the field's response): 67 s on 4 vCPUs (Intel Xeon 6975P-C).", "pydefect, finite-size charge corrections, 12 runs: 2 s each on 4 vCPUs, summing to 24 s.", "Its runs, timed or not, include those on the perfect crystal, and the semilocal search for the defect's structures."]}}